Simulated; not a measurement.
{"formula": "Mg2Ge", "space_group": "Fm-3m", "property": "quasiparticle band gap", "method": {"name": "G₀W₀ from r²SCAN, without phonons or spin–orbit coupling, but for the values that name the coupling", "program": "dft", "known_error": "In our tests on 44 semiconductors without heavy atoms, none an oxide, G₀W₀ from r²SCAN missed the measured band gap by 0.15 eV on average, and was more often too wide."}, "notes": ["For the gap with spin–orbit coupling, each band edge is moved as the coupling moves it in r²SCAN.", "The DFT code gives the quasiparticle levels, and our own scripts extrapolate them in plane waves and k-points and interpolate them onto a denser mesh of k-points."], "values": {"band_gap_eV": 0.76, "gap_type": "indirect", "valence_top_at": "Γ", "conduction_bottom_at": "X", "least_direct_gap_eV": 1.92, "least_direct_gap_at": "Γ", "numerical_error_eV": 0.06, "quasiparticle_weight_at_valence_top": 0.77, "quasiparticle_weight_at_conduction_bottom": 0.78, "gap_between_the_same_states_in_r²SCAN_eV": 0.43, "gap_between_the_same_states_with_bare_exchange_eV": 4.4, "band_gap_with_spin_orbit_eV": 0.69, "least_direct_gap_with_spin_orbit_eV": 1.86}, "measured": ["The measured band gap is 0.57 eV, an indirect gap, extrapolated to 0 K, by optical absorption, on a single crystal, taken here to be of the form with space group Fm-3m (Lott and Lynch, Physical Review, 1966).", "A measured gap includes the effects of vibrations and of spin–orbit coupling, which usually narrow it, and an optical one is lower again by the exciton's binding. Where the gap is indirect, a value that isn't said to be direct or indirect may be the lowest direct gap.", "Measured: band gap 0.54 eV (polycrystal).", "Measured: band gap 0.55 eV (polycrystal, thermal gap, extrapolated to 0 K).", "Measured: band gap 0.55 eV (cubic).", "Measured: smallest direct gap 1.64 eV (antifluorite, E0 transition at k = 0, tentative assignment, electroreflectance)."], "structure": {"cell": {"a": 6.367}, "sites": [["Mg", "8c", 0.25, 0.25, 0.25], ["Ge", "4a", 0, 0, 0]], "relaxed_in": "r²SCAN", "starting_structure": "a measured one from the Crystallography Open Database"}, "ground_state": {"method": "r²SCAN", "program": "dft", "energy_above_hull_meV_per_atom": 0, "band_gap_eV": 0.44, "magnetic_order": "none"}, "notes_on_the_results": {"notes": ["On 216 k-points, with the screening and the empty bands cut off at 100 eV, G₀W₀'s gap is an unconverged 0.57 eV. Extrapolating the mesh, from 64 and 216 points, changes that by +0.03 eV. Extrapolating the basis, by runs with harder PAW files and cutoffs of up to 600 eV on a coarser mesh, changes it by +0.16 eV. The numerical error is about ±0.06 eV, mostly from the basis."]}, "run_times": {"this_property": ["G₀W₀@r²SCAN quasiparticle energies with their ground state, 6 runs (3 atoms): from 2 s (2×2×2 k-mesh, 164 bands, 100 eV screening cutoff) to 9.2 min (2×2×2 k-mesh, 2,171 bands, 600 eV screening cutoff) on 4 vCPUs (Intel Xeon), summing to 14 min.", "r²SCAN single point with band energies (3 atoms, 7×7×7 k-mesh, bands at 13 k-points): 4 s on 4 vCPUs (Intel Xeon).", "r²SCAN+SOC single point with band energies (3 atoms, 6×6×6 k-mesh, with a search for the band edges): 15 s on 4 vCPUs (Intel Xeon).", "Together these used 56 vCPU-minutes."]}}